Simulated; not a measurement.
{"formula": "YOF", "space_group": "R-3m", "property": "point defect", "of": {"defect": "interstitial O"}, "method": {"name": "r²SCAN supercell at one k-point, searched from several starting structures in PBEsol, corrected for its size, and set against HSE06's band edges, with the energies of the states that are stable or nearly so from a larger supercell of 132 atoms", "program": "VASP 6.6.1, with our DFT code for the band edges and the permittivity, and pydefect 0.10.1 for the correction", "known_error": "This sort of defect wasn't checked systematically, but donors' levels deeper than 0.1 eV were 0.4 eV from measured ones on average, and anion vacancies' 0.6 eV; formation energies were 0.5 eV off for Schottky and Frenkel pairs, nearly all in halides, and a like calculation of neutral oxygen vacancies was 0.8 eV off; those tests had no larger supercell."}, "notes": ["Charges from +2 to −2 were calculated, in a supercell of 66 atoms whose images lie 10.0 Å apart. There, at one mean-value k-point, away from Γ, VASP relaxed 24 defect structures with PBEsol, and then, with r²SCAN, the best at each charge that the defect held. A relaxation stops, often at its first step in the second functional, once it is predicted to gain under 4 meV more in the first or 8 meV in the second, and that gain is counted. One that runs out of steps may have up to 50 meV left. The size correction (after Kumagai and Oba) uses a static permittivity of 11.7 to 12.5 by axis.", "The remaining notes are on the crystal's structure and ground state.", "The gap in r²SCAN is typically 20 to 30% too narrow, by our tests."], "structure": {"cell": {"a": 3.797, "c": 18.905}, "sites": [["Y", "6c", 0, 0, 0.2415], ["O", "6c", 0, 0, 0.1213], ["F", "6c", 0, 0, 0.3696]], "relaxed_in": "r²SCAN", "starting_structure": "a measured one from the Crystallography Open Database"}, "values": {"host_band_gap_eV": 6.64, "stable_charges": [2, 1, 0, -1, -2], "transition_levels": [{"charges": "+2/+1", "above_valence_band_eV": 1.03, "below_conduction_band_eV": 5.61}, {"charges": "+1/0", "above_valence_band_eV": 1.17, "below_conduction_band_eV": 5.47}, {"charges": "0/-1", "above_valence_band_eV": 2.55, "below_conduction_band_eV": 4.09}, {"charges": "-1/-2", "above_valence_band_eV": 2.66, "below_conduction_band_eV": 3.98}], "formation_energy_with_fermi_level_at_valence_band_top_eV": {"+2": 0.48, "+1": 1.51, "0": 2.69, "-1": 5.24, "-2": 7.9}, "formation_energy_with_fermi_level_in_mid_gap_eV": 1.25, "growth_for_these_energies": {"favours_the_defect": "most", "chemical_potentials_from_elements_at_0_K_eV": {"O": -1.1}, "in_equilibrium_with": ["O₂ gas at 1000 K and 1 bar"]}, "opposite_growth": {"chemical_potentials_from_elements_at_0_K_eV": {"O": -6.6}, "in_equilibrium_with": ["elemental Y", "solid Y₃O₂F₅ (structure by analogy)"], "adds_to_formation_energy_eV": 5.5}, "unpaired_electrons": {"+2": 0, "+1": 1, "0": 0, "-1": 1, "-2": 0}, "capture_of_a_carrier": {"charge_before": -1, "captures": "electron", "zero_phonon_line_eV": 3.98, "relaxation_energy_eV": 1.49, "mean_phonon_energy_meV": 57, "huang_rhys_factor": 26.0, "classical_barrier_to_nonradiative_capture_eV": 1.04, "emission_peak_if_radiative_eV": 2.49, "emission_width_at_300_K_eV": 0.77}}, "ground_state": {"method": "r²SCAN", "program": "our DFT code", "energy_above_hull_meV_per_atom": 0, "magnetic_order": "none"}, "notes_on_the_results": {"notes": ["Aligned by the mean electrostatic potential, HSE06's valence-band top lies 0.75 eV below r²SCAN's, and its conduction-band bottom 0.39 eV above r²SCAN's, whose gap is 5.50 eV with the supercell's settings. Unless it is said below, a deep level stays put while those edges move, so its depth changes by that edge's shift.", "With r²SCAN, VASP also relaxed the states that are stable or nearly so in a larger supercell, of 132 atoms whose images lie 12.8 Å apart, and corrected them likewise. That changed their energies by −0.02 eV at +2, 0.00 eV at +1, +0.01 eV at 0, 0.00 eV at −1 and −0.01 eV at −2. The results include those changes, while the structures, the relaxation that follows a capture and any other state's energy are the first cell's. Counting from the valence-band top, the first cell alone gave (+2/+1) at 1.00 eV; (+1/0) at 1.16 eV; (0/−1) at 2.56 eV; (−1/−2) at 2.67 eV.", "At a charge of −2, it has 6 Y at 2.45 Å, 6 O at 2.53 Å and 2 F at 2.59 Å. At a charge of −1, with one unpaired electron and 61% of the atoms' spin on one O, it has 6 O at 2.38 to 2.51 Å, 6 Y at 2.52 to 2.55 Å and 2 F at 2.57 Å. At a charge of 0, it has 1 O at 1.46 Å. At a charge of +1, with one unpaired electron and 78% of the atoms' spin on two O, it has 1 O at 1.42 Å. At a charge of +2, it has 2 O at 1.46 Å.", "From its element at 0 K, whatever else that would form, it costs 1.10 eV less.", "At a charge of −1 the defect can capture an electron from the conduction-band bottom, which frees 3.98 eV. The atoms then move, by 2.5 amu^½ Å in mass-weighted distance, and give 1.49 eV to phonons, so the emission peaks at 2.49 eV. Of that relaxation, 0.48 eV is the correction for the cell's size, mostly for the ions' polarisation beyond it. The motion and its forces are only those within the cell. By the forces that set off that motion, the phonons' mean energy is 57 meV, and so the Huang–Rhys factor is 26. That makes the band 0.69 eV wide at half its height in the cold, and 0.77 eV at 300 K. The two states' parabolas cross 1.0 eV up, which is the classical barrier to capture without light. Any error in HSE06's gap passes into these energies. Stiff modes rule the phonons' mean energy, so the Huang–Rhys factor is a lower bound. The electron is taken from its band's edge, though by this method it first traps itself in this crystal, by perhaps 0.66 eV, which would lower the zero-phonon line by as much. In our tests in GaN, this method's emission peaks were 0.15 to 0.9 eV too low.", "F₂ and O₂ are taken as no richer than at 1000 K and 1 bar, and all else is at 0 K. With the Fermi level less than 2.69 eV below the conduction-band bottom its energy is below zero, so it would form until it had pushed the Fermi level back.", "By this method, the last hole at a charge of +2 is bound hardly more deeply, if at all, than one that traps itself in the perfect crystal, which gains 0.97 eV with its self-interaction avoided. So it may belong or pass to the host, and that charge may not be stable. The charges +1 and −1 are stable by 0.07 eV at most, which is within this method's error, so they may not all be stable. Each charge's spin was chosen in PBEsol, at a k-point that splits degenerate levels, so a higher one may be the true one. Only its likeliest places were calculated, so a lower one may have been missed. Only the nearest neighbours are listed, so longer bonds may be left out. HSE06 often makes so wide a gap too narrow, by a few tenths of an eV or, in the widest, by over 2 eV, so levels may lie further from one edge or both than is given, and one just inside the true gap may be missed. The edges' error also passes into the formation energies of charged states, and of those with a shallow or localised carrier."]}, "run_times": {"this_property": ["Our DFT code, r²SCAN single point (6 atoms, 108 k-points): 3 s on 4 vCPUs (AMD EPYC).", "Our DFT code, HSE06 single point with band energies (6 atoms, 64 k-points, bands at 4 k-points): 24 s on 16 vCPUs (Intel Xeon).", "Our DFT code, r²SCAN single point with band energies (6 atoms, 256 k-points, bands at 4 k-points): 3 s on 4 vCPUs (AMD EPYC).", "Our DFT code, r²SCAN DFPT Γ-point phonons, permittivity and Born charges with their ground state (6 atoms, 108 k-points, 108-point k-mesh for the density and further k-points of its own for the field's response): 9 s on 4 vCPUs (AMD EPYC).", "pydefect, finite-size charge corrections, 26 runs: 1 to 3 s each on 4 vCPUs, summing to 56 s.", "Its runs, timed or not, include those on the perfect crystal, and any on an element, but not those behind its hull of competing phases."]}}